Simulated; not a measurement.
{"formula": "Sr4Se3S", "space_group": "P2/c", "property": "spin–orbit splittings at the band edges", "method": {"name": "r²SCAN with spin–orbit coupling", "program": "dft", "known_error": "In our tests on 11 semiconductors with no atom heavier than tellurium, r²SCAN's split-off energies were typically 5% under the measured ones (in Carrier and Wei, arXiv:cond-mat/0403409), while its gaps are usually too narrow, and its spin splittings have had only one test against measurement (Sakano et al., arXiv:1205.3005)."}, "notes": ["The bands, and so the gap, were made self-consistent with spin–orbit coupling, with no atom moved.", "The crystal has an inversion, which with time reversal keeps every level twofold, so no band's spins are split.", "The remaining notes are on the crystal's structure and ground state.", "The gap in r²SCAN+rVV10 is typically 20 to 30% too narrow, by our tests."], "values": {"r²SCAN_gap_without_the_coupling_eV": 2.67, "r²SCAN_gap_with_the_coupling_eV": 2.56, "valence_top_at": "Γ", "conduction_bottom_at": "Γ", "valence_split_off_energy_eV": 0.34, "valence_spin_splitting_meV": 0, "valence_spin_splitting_coefficient_α_eV_Å": 0, "conduction_spin_splitting_meV": 0, "conduction_spin_splitting_coefficient_α_eV_Å": 0}, "structure": {"cell": {"a": 7.578, "b": 8.75, "c": 7.574, "beta": 109.48}, "sites": [["Sr", "4g", 0.2516, 0.1286, 0.0039], ["Sr", "4g", 0.2567, 0.3786, 0.4987], ["Se", "2e", 0, 0.1258, 0.25], ["Se", "2e", 0, 0.6242, 0.25], ["Se", "2f", 0.5, 0.8742, 0.25], ["S", "2f", 0.5, 0.3761, 0.25]], "relaxed_in": "r²SCAN+rVV10", "starting_structure": "a calculated one from the Alexandria database"}, "ground_state": {"method": "r²SCAN+rVV10", "program": "dft", "energy_above_hull_meV_per_atom": 5, "magnetic_order": "none"}, "notes_on_the_results": {"notes": ["Without the coupling, the valence edge at Γ has three levels within 18 meV. With it, the second pair of levels there lies 13 meV lower than the first, and the third 351 meV lower. That fits one threefold level which the crystal field has split, with a split-off energy of 344 meV, though the levels' orbitals weren't examined.", "Without the coupling, the conduction edge isn't a threefold level that lies clear of the other bands, so it gets no split-off energy."]}, "run_times": {"this_property": ["r²SCAN single point, 2 runs (16 atoms): 15 s (3×3×3 k-mesh) and 24 s (72 k-points) on 4 vCPUs (AMD EPYC).", "r²SCAN single point with band energies, 2 runs (16 atoms, 3×3×3 k-mesh): 9 s (bands at 20 k-points) and 22 s (bands at 70 k-points) on 16 vCPUs (AMD EPYC).", "r²SCAN+SOC single point with band energies (16 atoms, 3×3×3 k-mesh, with a search for the band edges over many further k-points): 25 s on 16 vCPUs (AMD EPYC).", "Together these used 18 vCPU-minutes."]}}